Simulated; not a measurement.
{"formula": "LiPrO2", "space_group": "P2_1/c", "property": "surface energy and band edges", "of": {"face": "(0 0 1)", "termination": "O, with LiPrO at 1.21 Å beneath it as cut"}, "method": {"name": "r²SCAN on a slab, with HSE06 for the band edges that are marked so", "program": "our DFT code", "known_error": "In our tests on ten faces, ionisation energies were on average 0.4 eV off in HSE06 and 0.8 in r²SCAN, and up to 1.1 and 1.7 too low (MgO), and seven faces' affinities 0.3 and 0.4 eV off on average, and up to 0.9 and 1.2; the surface energy is untested."}, "notes": ["The band edges are the crystal's own, and leave out the face's states in the gap.", "The cut isn't flat, but goes round some atoms.", "The cut breaks 16.8 Pr–O (2.46 to 2.51 Å) and 5.6 Li–O (2.12 Å) bonds per nm², for the two new faces together.", "The band edges leave out the 4f levels of Pr, which may really lie in the gap and set the ionisation energy or the affinity.", "The slab is bare and stoichiometric. A learned potential (PET-OMat) chose its cut and starting positions, from which r²SCAN relaxed it, with its middle held. A reconstruction may have been missed.", "The remaining notes are on the crystal's structure and ground state.", "Pr is calculated as trivalent, with its 4f electrons held in the core, so their moment and levels are left out. Its PAW file is pslibrary's, regenerated with an added f projector that was set by agreement with VASP.", "Pr's filled 4f level can really lie above the anions' bands, and narrow the gap greatly.", "The gap in r²SCAN is usually too narrow, unless a real 4f level lies inside it."], "caution": "Some of these results are doubtful; see the notes after them.", "structure": {"cell": {"a": 5.813, "b": 6.146, "c": 5.827, "beta": 102.26}, "sites": [["Li", "4e", 0.1638, 0.1418, 0.1888], ["Pr", "4e", 0.2989, 0.57, 0.1984], ["O", "4e", 0.0733, 0.6305, 0.7961], ["O", "4e", 0.4084, 0.2386, 0.9838]], "relaxed_in": "r²SCAN", "starting_structure": "a calculated one from the Materials Project", "slab": {"atoms": 48, "thickness_A": 17.1, "surface_cell": {"a": 5.81, "b": 6.15, "gamma": 90.0}}}, "values": {"surface_energy_J_per_m2": 1.23, "ionisation_energy_eV": 5.66, "electron_affinity_eV": 1.68, "ionisation_energy_hse06_eV": 6.33, "electron_affinity_hse06_eV": 1.37, "gap_at_face_eV": 3.63, "filled_surface_states_above_valence_top_eV": 0.35, "tensile_surface_stress_averaged_over_directions_N_per_m": -0.3, "outer_atoms_move_out_from_slab_middle_A": {"O": -0.26}}, "ground_state": {"method": "r²SCAN", "program": "our DFT code", "energy_above_hull_meV_per_atom": 0, "magnetic_order_without_4f_moments": "none"}, "notes_on_the_results": {"notes": ["Relaxing forms new Li–O bonds of 2.13 Å in place of severed ones.", "The surface stress isn't converged with thickness: a thinner slab gives 0.0 N/m.", "Another cut of this face gives 1.3 J/m².", "The remaining notes are on the crystal's structure and ground state.", "Learned potentials relaxed some other structures of this formula and put them higher, and DFT didn't calculate them, so one may still be lower."]}, "run_times": {"this_property": ["The learned potential PET-OMat, first guess at the structure, which DFT may not use (16 atoms): 9 s on 4 vCPUs (AMD EPYC).", "The learned potential PET-OMat, screening and relaxations of candidate slabs, 4 runs (at most 128 atoms): from 91 s (1 face) to 7.3 min (14 faces) on 16 vCPUs (AMD EPYC), summing to 13 min.", "Our DFT code, r²SCAN relaxation in a fixed cell, 8 runs (cell with vacuum): from 13 s (32 atoms, 9 k-points, 6 steps) to 80 s (128 atoms, 6 k-points, 7 steps) on 16 vCPUs (AMD EPYC), summing to 4.9 min.", "Our DFT code, r²SCAN single point, 8 runs (cell with vacuum): from 11 s (32 atoms, 16 k-points) to 59 s (128 atoms, 8 k-points) on 16 vCPUs (AMD EPYC), summing to 3.3 min.", "Our DFT code, r²SCAN single point, 6 runs: from 12 s (16 atoms, 4×4×4 k-mesh) to 40 s (80 atoms, 2 k-points, cell with vacuum) on 4 vCPUs (AMD EPYC), summing to 2.0 min.", "Our DFT code, r²SCAN single point with band energies, 4 runs (cell with vacuum): from 39 s (48 atoms, 16 k-points, bands at 38 k-points) to 1.8 min (128 atoms, 8 k-points, bands at 14 k-points) on 16 vCPUs (AMD EPYC), summing to 4.0 min.", "Our DFT code, r²SCAN single point with band energies, 2 runs (16 atoms, bands at 1 k-point): 9 s (30 k-points) and 11 s (40 k-points) on 4 vCPUs (AMD EPYC).", "Our DFT code, HSE06 single point with band energies (16 atoms, 30 k-points, bands at 3 k-points): 62 s on 16 vCPUs (AMD EPYC).", "Our DFT code, HSE06 single point, 3 runs (cell with vacuum): from 3.7 min (32 atoms, 6 k-points) to 28 min (80 atoms, 2 k-points) on 16 vCPUs (AMD EPYC), summing to 36 min.", "Together these used 17 vCPU-hours.", "These runs were for 4 cuts of its faces together."]}}